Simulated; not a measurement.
{"formula": "Mg2Rh3O8", "space_group": "C2/m", "property": "lattice thermal conductivity", "of": {"temperature_K": 600}, "method": {"name": "the phonons' Boltzmann equation with three-phonon, four-phonon and isotope scattering but none by electrons or spins, and wave-like tunnelling between branches, on forces from r²SCAN", "program": "The DFT code, phono3py 4.13 and FourPhonon 1.3, with our own scripts for the force constants", "known_error": "In our test on six metals, against the lattice's part in published calculations that have the electrons' scattering, three came within 15% and three were about 2 to 4 times too high, and four carbides and nitrides that we checked for their high values were 4 to 9 times too high."}, "notes": ["The crystal is taken as perfectly ordered, and any mixing of its elements on one kind of site, as in a solid solution, would usually lower the conductivity, and greatly if their masses differ widely.", "The conductivity is a mean over directions, for the perfect lattice as it is at 0 K, whether or not that survives to this temperature.", "The force constants were fitted to the forces in 54 randomly displaced supercells, without the long-range forces of Born charges, which need a gap.", "The forces are those of the antiferromagnetic state that was calculated, at 0 K. Heat that the spins carry is left out, and so is their scattering of phonons. That scattering would lower the lattice's part, above all where the spins are disordered.", "In r²SCAN the crystal has no gap, or one of under 0.1 eV. Heat that electrons carry, which is most of a good metal's, is left out, and so is their scattering of phonons. In our test, InAs, InSb and black phosphorus, whose calculated gaps are under 0.1 eV, came within 13% of their measured conductivities. Cu, TiC and θ-TaN came within 15% of the lattice's part in published calculations that have that scattering, but W was 4 times as high. Al was about 2 to 3.5 times as high as published even without it. TiN, HfN, TaC and NbC, which were checked for their high values, were 4 to 9 times as high as published lattice parts.", "The strongest bonds set the cubic forces' share, which says little of a loosely held atom.", "The carriers' medians are weighted by the heat that each mode carries, and that of the free path needn't be the product of the other two. These medians follow whichever modes still carry the heat, so more scattering can raise them.", "The carriers' speed along a direction is only its part that way, and the figures that name no direction are of the mean.", "Branches are counted from the lowest at each wavevector.", "The phonons' mesh has 630 wavevectors, and a listed mode's share of the heat is that of all its equivalent wavevectors together. The modes nearest Γ also stand for the longer waves that the mesh misses, so their shares, and those of the lowest frequencies, depend on the mesh.", "Tunnelling between branches is in the conductivity, and is left out of the shares of the heat and of the medians.", "An element's sites are numbered in the order in which the structure lists them.", "The heat capacity and the diffusivity too are the vibrations' alone.", "The supercells' electrons are smeared by 0.2 eV, which weakens any anomaly that comes from the Fermi surface.", "Wavevectors q are in the reciprocal axes of the conventional cell.", "The remaining notes are on the crystal's structure and ground state.", "Without a U, r²SCAN can turn an insulating oxide or halide with moments into a metal.", "r²SCAN can give a metal moments that are too large, or that the real one lacks, and can choose the wrong order."], "caution": "The crystal's structure or ground state is in some doubt; see the notes after the results.", "structure": {"cell": {"a": 9.676, "b": 5.94, "c": 5.183, "beta": 100.89}, "sites": [["Mg", "4i", 0.2902, 0, 0.9195], ["Rh", "2a", 0, 0, 0], ["Rh", "4h", 0, 0.2563, 0.5], ["O", "4i", 0.1016, 0, 0.3723], ["O", "4i", 0.3943, 0, 0.6202], ["O", "8j", 0.121, 0.2298, 0.8602]], "relaxed_in": "r²SCAN", "starting_structure": "a calculated one from the Alexandria database"}, "values": {"conductivity_W_per_m_K": 4.9, "conductivity_by_axis_W_per_m_K": {"a": 3.1, "b": 5.3, "c": 6.0}, "principal_conductivities_W_per_m_K": [3.1, 5.3, 6.3], "isotopically_pure_conductivity_W_per_m_K": 4.9, "conductivity_in_100_nm_grains_W_per_m_K": 4.0, "conductivity_by_axis_within_one_100_nm_grain_W_per_m_K": {"a": 2.2, "b": 4.6, "c": 5.0}, "frequency_below_which_heat_is_carried_in_100_nm_grains_cm-1": {"50%": 92, "90%": 210}, "percent_of_heat_by_the_lowest_three_branches_in_100_nm_grains": 72, "lattice_thermal_diffusivity_mm2_per_s": 1.4, "isochoric_heat_capacity_MJ_per_m3_K": 3.4, "heat_carriers": {"median_free_path_nm": 13, "median_speed_km_per_s": 3.1, "median_lifetime_ps": 4.0, "percent_of_heat_capacity_that_carries_half_the_heat": 1.5}, "heat_carriers_along_the_best_direction": {"median_speed_km_per_s": 2.6, "median_lifetime_ps": 3.9, "percent_of_heat_capacity_that_carries_half_the_heat": 0.94}, "heat_carriers_along_the_worst_direction": {"median_speed_km_per_s": 2.3, "median_lifetime_ps": 7.3, "percent_of_heat_capacity_that_carries_half_the_heat": 0.25}, "frequency_below_which_heat_is_carried_cm-1": {"50%": 81, "90%": 190}, "percent_of_heat_by_frequency_cm-1": {"0 to 50": 24, "50 to 100": 40, "100 to 150": 18, "150 to 200": 10, "200 to 250": 3, "250 to 300": 2, "over 300": 4}, "percent_of_heat_by_branch": {"1": 27, "2": 25, "3": 25, "4": 6, "5": 4, "6": 3, "7 to 39": 10}, "modes_that_carry_the_most_heat": [{"branch": 3, "at": "q = (1/5, 0, 0)", "equivalent_wavevectors": 2, "frequency_cm-1": 40, "speed_km_per_s": 5.8, "lifetime_ps": 34, "percent_of_heat": 3.9}, {"branch": 1, "at": "q = (0, 0, 1/9)", "equivalent_wavevectors": 2, "frequency_cm-1": 21, "speed_km_per_s": 3.3, "lifetime_ps": 44, "percent_of_heat": 1.7}, {"branch": 2, "at": "q = (1/5, 0, 0)", "equivalent_wavevectors": 2, "frequency_cm-1": 19, "speed_km_per_s": 2.7, "lifetime_ps": 70, "percent_of_heat": 1.7}, {"branch": 3, "at": "q = (0, 0, 1/9)", "equivalent_wavevectors": 2, "frequency_cm-1": 47, "speed_km_per_s": 6.4, "lifetime_ps": 11, "percent_of_heat": 1.5}, {"branch": 2, "at": "q = (1/5, 1/7, 0)", "equivalent_wavevectors": 4, "frequency_cm-1": 40, "speed_km_per_s": 3.9, "lifetime_ps": 13, "percent_of_heat": 1.3}, {"branch": 3, "at": "q = (0, 1/7, 0)", "equivalent_wavevectors": 2, "frequency_cm-1": 56, "speed_km_per_s": 6.7, "lifetime_ps": 6.6, "percent_of_heat": 1.2}, {"branch": 3, "at": "q = (1/5, 1/7, 0)", "equivalent_wavevectors": 4, "frequency_cm-1": 63, "speed_km_per_s": 6.0, "lifetime_ps": 5.1, "percent_of_heat": 1.2}, {"branch": 3, "at": "q = (1/5, 0, 1/9)", "equivalent_wavevectors": 2, "frequency_cm-1": 68, "speed_km_per_s": 5.7, "lifetime_ps": 13, "percent_of_heat": 1.2}], "heat_capacity_weighted_anharmonic_linewidth_percent_of_frequency": 2.8, "cubic_forces_at_classical_thermal_displacements_percent_of_harmonic": 24, "four_phonon_percent_of_heat_carrying_phonons_scattering": 7, "tunnelling_percent_of_conductivity": 8}, "ground_state": {"method": "r²SCAN", "program": "dft", "energy_above_hull_meV_per_atom": 106, "magnetic_order": "antiferromagnetic", "kind_of_order_is_decided_in_this_method": false}, "notes_on_the_results": {"notes": ["The direction of the lowest principal value lies 6° from a.", "The conductivity would be 7% higher without four-phonon scattering, and unchanged in the relaxation-time approximation.", "Our own correction for the longest sound waves, which phono3py's mesh samples poorly, gives 10% of the conductivity.", "The grains' walls are taken to scatter every phonon. The conductivity in grains includes 0.40 W/(m K) of tunnelling, which was calculated again with the walls' scattering added to the modes' widths. The values by axis within one grain include tunnelling.", "Tunnelling isn't calculated again for the mean values without four-phonon scattering and with one isotope of each element, but is held at 0.40 W/(m K).", "By the fitted force constants, the lowest optical mode at Γ is 175 cm⁻¹, with 83% of its kinetic energy on Rh (83% on Rh2) and 11% on O; and the lowest mode of the waves that double the cell, at the zone-boundary point q = (1, 0, 0), is 48 cm⁻¹, moving the atoms mostly along c, with 67% of its kinetic energy on Rh (44% on Rh2 and 23% on Rh1) and 25% on O (10% on O3). A mode can be low because its atoms are heavy, so these shares needn't show which atom is held most loosely.", "A separate calculation of its harmonic spectrum, by frozen waves, found no imaginary mode at its own wavevectors.", "The remaining notes are on the crystal's structure and ground state.", "Another structure of this formula, one built by analogy in space group P6_3mc, lies 36 meV per atom below the crystal.", "The magnetic order is undecided, since the lowest states are too close to rank with confidence.", "The ground state leaves out spin–orbit coupling, which is strong on Rh, and can change or remove the moments, and with them the order and any gap."]}, "run_times": {"this_property": ["Drawing of randomly displaced supercells: 2 s on 4 vCPUs (Intel Xeon).", "r²SCAN single point, 58 runs (spin-polarised): from 51 s (78 atoms, 24 k-points) to 12 min (130 atoms, 48 k-points) on 16 vCPUs, summing to 2.6 h.", "phono3py and FourPhonon, phonon Boltzmann transport with three-phonon scattering and randomly sampled four-phonon processes, after a fit of force constants to given forces (13 atoms, 630 three-phonon q-points): 10 min on 16 vCPUs (AMD EPYC).", "Together these used 44 vCPU-hours."]}}